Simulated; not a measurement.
{"molecule": "Ni(CO)3(N2)", "what": "How tricarbonyl(dinitrogen)nickel ionises, takes up an electron and breaks into ions, in the gas", "formula": "C3N2NiO3", "ligands": {"CO": "carbonyl", "N2": "dinitrogen"}, "about": "Each species is calculated as one molecule in vacuum, in its lowest form found. Molecules are chosen to fill series, and some have never been made.", "series": ["The ions of M(CO)3(N2), in the gas", "The ions of Ni(CO)3L (L neutral), in the gas", "The ions of Ni(CO)ₙ(N2), in the gas", "Ions by the loss of CO from M(CO)3(N2), in the gas", "Ions by the loss of CO from Ni(CO)3L (L neutral), in the gas", "Ions by the loss of CO from Ni(CO)ₙ(N2), in the gas", "Ions by the loss of N2 from M(CO)3(N2), in the gas", "Ions by the loss of L from Ni(CO)3L (L neutral), in the gas", "Ions by the loss of N2 from Ni(CO)ₙ(N2), in the gas"], "method": {"program": "PySCF 2.15.1, with density fitting. Our own code converges most of its orbitals, by direct minimisation, moves the atoms, and does some of its sums in a faster order.", "structures": "Relaxed in ωB97X-D3(BJ) and def2-TZVP (def2-SVP on C and H past 12 atoms), with core potentials beyond Kr, and with diffuse s and p functions for an anion. Differences of its forces gave the harmonic vibrations. Hirshfeld's charges and spins rest on spherical, spin-restricted Hartree–Fock atoms in their ground configurations, with fractional fillings.", "search": "A neutral's shapes, conformers and spins were searched with the learned potential OrbMol-v2, and then with DFT. Each ion was relaxed in its likely spins, first in def2-SVP, from the neutral's structure, from forms that the potential proposed and, with up to 8 atoms, from stretched and bent ones. It's the lowest form that any start reached, even if its bonds changed. Other isomers weren't searched for, and may lie lower.", "energies": "Differences of single points on those structures, with all electrons and scalar relativity (X2C), in x2c-TZVPPall with diffuse s, p and d functions (on H, x2c-TZVPall with a diffuse s). Each electronic state is the lowest found in ωB97X-D3(BJ), and the other methods start from it. Open shells are unrestricted, and so is a singlet where that was found to lower it. The main method is ωB97M-V, whose VV10 term is added after convergence, and B2GP-PLYP is a double hybrid. Each species has the spin that is lowest in ωB97M-V, unless all three other functionals put another lower. PBE0, and r²SCAN more so, tend to spread a hole or an extra electron too widely, which makes such ions too stable. An anion counts only if it holds its electron, in ωB97M-V and at its own structure, since the energy of one that doesn't depends on the basis.", "shared_terms": "Every method's value includes the same spin–orbit shift, from two-component X2C with Boettger's screening, in a split-valence basis, with 30% exact and 70% non-collinear Slater exchange, whose spin part is scaled where a transition metal's spin would otherwise change. In tests that scaling itself lowered a state by up to 0.14 eV (2% of an ionisation energy), and which states had it isn't recorded. The shift can also miss much of a degenerate level's lowering, which matters most in small radicals of heavy metals. Adiabatic values and thresholds are for 0 K, with the same unscaled zero-point energies. Vertical ones have none. An affinity is positive where the anion lies below the neutral.", "neutrals_whose_search_was_refined_in_PBE0-D3(BJ)_in_dft": ["Ni(CO)3(N2)", "Ni(CO)2(N2)", "CO", "Ni(CO)3", "N2"]}, "checks_against_measurements": ["On 24 measured vertical ionisation energies of transition metals' compounds (d⁰ and d¹⁰ halides and oxides, metallocenes and two carbonyls), ωB97M-V is off by a mean of 0.22 eV (2.3%), which passes the limit of 5% that was set beforehand, as do its trends. It had no case like this one, so this counts as unchecked.", "On 23 measured adiabatic ionisation energies of transition metals' compounds (small oxides, carbonyls, Cp compounds and three monofluorides), ωB97M-V is off by a mean of 0.22 eV (2.9%), which passes the limit of 5% that was set beforehand, as do its trends. It had no case like this one, so this counts as unchecked.", "On 36 measured adiabatic electron affinities of transition metals' compounds (mostly oxides and carbonyls, with only two halides), ωB97M-V is off by a mean of 0.20 eV (9.8%), which passes the limit of 12% that was set beforehand, as do its trends. It had no case like this one, so this counts as unchecked.", "On 14 measured vertical detachment energies (two thirds of them of metal halides' closed-shell anions), ωB97M-V is off by a mean of 0.13 eV (2.7%), but that is too few to judge. It gave no value for 1 more. Its mean signed error is -2.0%, and its largest is 0.22 eV. Its differences between related molecules are 17% off, and 5 of the 5 that are clearly not zero have the right sign. The other methods' mean errors are PBE0-D3(BJ) 11.1% on 14, r²SCAN-D4 15.0% on 14, B2GP-PLYP-D3(BJ) 5.4% on 14, CCSD(T) 1.2% on 14.", "On 16 measured thresholds of dissociative ionisation (of halomethanes, three hydrides and three carbonyls), ωB97M-V is off by a mean of 0.25 eV (2.1%), which passes the limit of 3% that was set beforehand, as do its trends. It had no case like this one, so this counts as unchecked.", "Vertical affinities and the other thresholds have no check of their own."], "check_of_the_search": "120 of these molecules, of up to 25 atoms, were drawn at random and calculated again from other starts, with twice the search. Of 63 main-group ones, 59 kept their ionisation energies and adiabatic affinity within 0.05 eV (about 0.5% of an ionisation energy), and in 1 a value changed by over 0.2 eV or only one search found the ion. Of 57 with a transition metal, 54 kept their ionisation energies and adiabatic affinity within 0.05 eV (about 0.5% of an ionisation energy), and in none a value changed by over 0.2 eV or only one search found the ion.", "check_in_a_second_code": "Psi4 1.11 repeated ωB97M-V's single points for 56 small molecules drawn at random, from its own first guess and with no search for the electronic state. Of 99 adiabatic ionisation energies and affinities, 88 agree within 0.02 eV (about 0.2% of an ionisation energy, or 1% of an affinity), and 9 differ by over 0.1 eV. In 8 of those Psi4's total energies are the higher, as they would be if it stopped in a higher state. The median difference is 0.3 meV. ", "doubts": ["Some of these results are doubtful; see the notes after them."], "ionisation": {"vertical_ionisation_energy": {"eV": {"ωB97M-V": 8.02, "PBE0-D3(BJ)": 8.2, "r²SCAN-D4": 8.78, "B2GP-PLYP-D3(BJ)": 10.24}, "agreement": "They agree on its sign, and span 2.22 eV (28% of ωB97M-V's).", "of_which_eV": {"spin–orbit": -0.03}}, "adiabatic_ionisation_energy": {"eV": {"ωB97M-V": 7.39, "PBE0-D3(BJ)": 7.73, "r²SCAN-D4": 8.6, "B2GP-PLYP-D3(BJ)": 9.84}, "agreement": "They agree on its sign, and span 2.45 eV (33% of ωB97M-V's).", "of_which_eV": {"zero-point": -0.04, "spin–orbit": 0.0}}, "the_ion's_relaxation_from_the_neutral's_structure_in_ωB97M-V_eV": -0.61, "the_orbital_that_is_emptied_in_ωB97M-V": {"percent_on": {"Ni 3d": 74, "C 2p": 9, "C 2s": 6, "O 2p": 5}, "rms_radius_Å": 1.3, "without_that_electron_it_is_a": "doublet"}}, "attachment": {"adiabatic_electron_affinity": {"the_ion_is": "loosely held pieces", "eV": {"ωB97M-V": 0.77, "PBE0-D3(BJ)": 1.0, "r²SCAN-D4": 1.07, "B2GP-PLYP-D3(BJ)": 0.25}, "agreement": "They agree on its sign, and span 0.82 eV (106% of ωB97M-V's).", "of_which_eV": {"zero-point": 0.05, "spin–orbit": 0.0}}, "anion's_vertical_detachment_energy": {"the_ion_is": "loosely held pieces", "eV": {"ωB97M-V": 1.07, "PBE0-D3(BJ)": 1.34, "r²SCAN-D4": 1.54, "B2GP-PLYP-D3(BJ)": 1.0}, "agreement": "They agree on its sign, and span 0.54 eV (50% of ωB97M-V's).", "of_which_eV": {"spin–orbit": 0.0}}, "the_extra_electron's_orbital_in_the_relaxed_anion_in_ωB97M-V": {"percent_on": {"C 2p": 65, "O 2p": 24, "beyond the free atoms' filled and partly filled shells": 11}, "rms_radius_Å": 2.3, "without_that_electron_it_is_a": "singlet"}, "notes": ["At the neutral's structure, Ni(CO)3(N2)⁻ isn't bound in these calculations, so no vertical affinity is given.", "Ni(CO)3(N2)⁻ has 1 stretched or broken Ni–N bond (4.11 Å). Without the long bond, its pieces are C3NiO3 (Hirshfeld charge -0.99) and N2 (Hirshfeld charge -0.01).", "A spectrum is unlikely to show the adiabatic value, since that form is so unlike the neutral, and a barrier may lie between them."]}, "breaking": {"a_threshold_is": "The least energy that an electron has to bring, for two parts at rest in their lowest forms. An ion can appear later than that, since no barrier or rate of breaking is calculated, and attachment happens only at the molecule's resonances, which aren't calculated either. A negative threshold means that the step gives out energy. To break a bond into neutrals or an ion pair, an electron usually has to excite the molecule first, which can take several eV more than the energy given. Only the breaks that are listed were calculated, and another, such as one within a ligand or the loss of H2 or HX, may need less.", "breaks": [{"parts": [{"species": "Ni(CO)2(N2)", "name": "dicarbonyl(dinitrogen)nickel", "spins": {"Ni(CO)2(N2)": "singlet", "Ni(CO)2(N2)⁺": "doublet", "Ni(CO)2(N2)⁻": "doublet"}, "in_ωB97M-V_eV": {"adiabatic ionisation energy": 7.22, "adiabatic electron affinity": 0.58}}, {"species": "CO", "name": "carbon monoxide", "spins": {"CO": "singlet", "CO⁺": "doublet"}, "in_ωB97M-V_eV": {"adiabatic ionisation energy": 14.21}, "notes": ["No form of CO⁻ was found that holds its electron and lies less than 1 eV above CO, in ωB97X-D3(BJ) and without zero-point energy."]}], "thresholds": [{"bond dissociation energy at 0 K": "Ni(CO)3(N2) → Ni(CO)2(N2) + CO", "eV": {"ωB97M-V": 0.96, "PBE0-D3(BJ)": 1.09, "r²SCAN-D4": 1.32, "B2GP-PLYP-D3(BJ)": 1.51}, "agreement": "They agree on its sign, and span 0.55 eV (57% of ωB97M-V's).", "of_which_eV": {"zero-point": -0.08, "spin–orbit": 0.0}}, {"dissociative ionisation": "e⁻ + Ni(CO)3(N2) → Ni(CO)2(N2)⁺ + CO + 2 e⁻", "eV": {"ωB97M-V": 8.18, "PBE0-D3(BJ)": 8.64, "r²SCAN-D4": 9.75, "B2GP-PLYP-D3(BJ)": 10.78}, "agreement": "They agree on its sign, and span 2.60 eV (32% of ωB97M-V's).", "of_which_eV": {"zero-point": -0.1, "spin–orbit": 0.0}, "dissociation_energy_of_Ni(CO)3(N2)⁺_into_these_in_ωB97M-V_eV": 0.79}, {"dissociative ionisation": "e⁻ + Ni(CO)3(N2) → Ni(CO)2(N2) + CO⁺ + 2 e⁻", "eV": {"ωB97M-V": 15.17, "PBE0-D3(BJ)": 15.07, "r²SCAN-D4": 15.15, "B2GP-PLYP-D3(BJ)": 15.54}, "agreement": "They agree on its sign, and span 0.47 eV (3% of ωB97M-V's).", "of_which_eV": {"zero-point": -0.07, "spin–orbit": 0.0}, "dissociation_energy_of_Ni(CO)3(N2)⁺_into_these_in_ωB97M-V_eV": 7.78}, {"dissociative attachment": "e⁻ + Ni(CO)3(N2) → Ni(CO)2(N2)⁻ + CO", "eV": {"ωB97M-V": 0.38, "PBE0-D3(BJ)": 0.13, "r²SCAN-D4": 0.05, "B2GP-PLYP-D3(BJ)": 2.0}, "agreement": "They leave its sign open, as one is within 0.05 eV of zero, and span 1.95 eV (513% of ωB97M-V's).", "of_which_eV": {"zero-point": -0.09, "spin–orbit": 0.0}, "dissociation_energy_of_Ni(CO)3(N2)⁻_into_these_in_ωB97M-V_eV": 1.15}, {"ion pair": "e⁻ + Ni(CO)3(N2) → Ni(CO)2(N2)⁻ + CO⁺ + e⁻", "eV": {"ωB97M-V": 14.59, "PBE0-D3(BJ)": 14.11, "r²SCAN-D4": 13.88, "B2GP-PLYP-D3(BJ)": 16.02}, "agreement": "They agree on its sign, and span 2.14 eV (15% of ωB97M-V's).", "of_which_eV": {"zero-point": -0.09, "spin–orbit": 0.0}}]}, {"parts": [{"species": "Ni(CO)3", "name": "tricarbonylnickel", "spins": {"Ni(CO)3": "singlet", "Ni(CO)3⁺": "doublet", "Ni(CO)3⁻": "doublet"}, "in_ωB97M-V_eV": {"adiabatic ionisation energy": 7.57, "adiabatic electron affinity": 0.89}}, {"species": "N2", "name": "nitrogen", "spins": {"N2": "singlet", "N2⁺": "doublet"}, "in_ωB97M-V_eV": {"adiabatic ionisation energy": 15.95}, "notes": ["No form of N2⁻ was found that holds its electron and lies less than 1 eV above N2, in ωB97X-D3(BJ) and without zero-point energy."]}], "thresholds": [{"bond dissociation energy at 0 K": "Ni(CO)3(N2) → Ni(CO)3 + N2", "eV": {"ωB97M-V": 0.18, "PBE0-D3(BJ)": 0.28, "r²SCAN-D4": 0.49, "B2GP-PLYP-D3(BJ)": 0.71}, "agreement": "They agree on its sign, and span 0.53 eV (294% of ωB97M-V's).", "of_which_eV": {"zero-point": -0.06, "spin–orbit": 0.0}}, {"dissociative ionisation": "e⁻ + Ni(CO)3(N2) → Ni(CO)3⁺ + N2 + 2 e⁻", "eV": {"ωB97M-V": 7.75, "PBE0-D3(BJ)": 8.13, "r²SCAN-D4": 9.13, "B2GP-PLYP-D3(BJ)": 10.27}, "agreement": "They agree on its sign, and span 2.52 eV (33% of ωB97M-V's).", "of_which_eV": {"zero-point": -0.08, "spin–orbit": 0.0}, "dissociation_energy_of_Ni(CO)3(N2)⁺_into_these_in_ωB97M-V_eV": 0.36}, {"dissociative ionisation": "e⁻ + Ni(CO)3(N2) → Ni(CO)3 + N2⁺ + 2 e⁻", "eV": {"ωB97M-V": 16.14, "PBE0-D3(BJ)": 16.01, "r²SCAN-D4": 16.05, "B2GP-PLYP-D3(BJ)": 16.27}, "agreement": "They agree on its sign, and span 0.26 eV (2% of ωB97M-V's).", "of_which_eV": {"zero-point": -0.07, "spin–orbit": 0.0}, "dissociation_energy_of_Ni(CO)3(N2)⁺_into_these_in_ωB97M-V_eV": 8.75}, {"dissociative attachment": "e⁻ + Ni(CO)3(N2) → Ni(CO)3⁻ + N2", "eV": {"ωB97M-V": -0.71, "PBE0-D3(BJ)": -0.93, "r²SCAN-D4": -0.99, "B2GP-PLYP-D3(BJ)": -0.18}, "agreement": "They agree on its sign, and span 0.81 eV (114% of ωB97M-V's).", "of_which_eV": {"zero-point": -0.07, "spin–orbit": 0.0}, "dissociation_energy_of_Ni(CO)3(N2)⁻_into_these_in_ωB97M-V_eV": 0.06}, {"ion pair": "e⁻ + Ni(CO)3(N2) → Ni(CO)3⁻ + N2⁺ + e⁻", "eV": {"ωB97M-V": 15.25, "PBE0-D3(BJ)": 14.8, "r²SCAN-D4": 14.57, "B2GP-PLYP-D3(BJ)": 15.39}, "agreement": "They agree on its sign, and span 0.82 eV (5% of ωB97M-V's).", "of_which_eV": {"zero-point": -0.08, "spin–orbit": 0.0}}]}], "notes": ["In ωB97M-V the lowest dissociative ionisation here is e⁻ + Ni(CO)3(N2) → Ni(CO)3⁺ + N2 + 2 e⁻, at 7.75 eV. It's the lowest in the other methods too.", "In ωB97M-V the lowest dissociative attachment here is e⁻ + Ni(CO)3(N2) → Ni(CO)3⁻ + N2, at -0.71 eV. It's the lowest in the other methods too."]}, "structures": [{"species": "Ni(CO)3(N2)", "spin": "singlet", "in_ωB97X-D3(BJ)": {"parts": [{"part": "Ni", "count": 1, "Hirshfeld_charge_e": -0.05}, {"part": "CO", "count": 3, "distances_Å": {"Ni–C": 1.821}, "Hirshfeld_charge_e": -0.01}, {"part": "N2", "count": 1, "distances_Å": {"Ni–N": 1.992}, "Hirshfeld_charge_e": 0.08}], "angles_degrees": {"C–Ni–C": [112], "C–Ni–N": [107]}, "zero_point_energy_eV": 0.855, "atoms_Å": "Ni 0.000 0.000 0.000; C 0.405 -1.775 -0.049; O 0.718 -2.864 -0.106; C -0.053 0.725 -1.670; O -0.017 1.161 -2.717; C 1.133 0.916 1.093; O 1.891 1.469 1.731; N -1.829 0.163 0.773; N -2.832 0.251 1.198"}}, {"species": "Ni(CO)3(N2)⁺", "spin": "doublet", "⟨S²⟩_in_ωB97M-V": 0.76, "starts_relaxed": {"by the learned potential": 20, "by DFT": 2}, "in_ωB97X-D3(BJ)": {"parts": [{"part": "Ni", "count": 1, "Hirshfeld_charge_e": 0.2, "Hirshfeld_spin": 0.92}, {"part": "CO", "count": 3, "distances_Å": {"Ni–C": 1.977}, "Hirshfeld_charge_e": 0.2, "Hirshfeld_spin": 0.02}, {"part": "N2", "count": 1, "distances_Å": {"Ni–N": 2.114}, "Hirshfeld_charge_e": 0.19, "Hirshfeld_spin": 0.02}], "angles_degrees": {"C–Ni–C": [101, 133], "C–Ni–N": [98, 132]}, "zero_point_energy_eV": 0.813, "atoms_Å": "Ni 0.000 0.000 0.000; C 0.105 -1.964 -0.200; O 0.242 -3.070 -0.290; C 0.550 0.587 -1.803; O 0.815 0.934 -2.832; C 0.979 1.294 1.130; O 1.596 1.972 1.770; N -1.857 0.086 1.007; N -2.840 0.161 1.471"}}, {"species": "Ni(CO)3(N2)⁻", "spin": "doublet", "⟨S²⟩_in_ωB97M-V": 0.78, "starts_relaxed": {"by the learned potential": 20, "by DFT": 2}, "in_ωB97X-D3(BJ)": {"parts": [{"part": "Ni", "count": 1, "Hirshfeld_charge_e": -0.22, "Hirshfeld_spin": 0.13}, {"part": "CO", "count": 3, "distances_Å": {"Ni–C": 1.767}, "Hirshfeld_charge_e": -0.26, "Hirshfeld_spin": 0.29}, {"part": "N2", "count": 1, "distances_Å": {"Ni–N": 4.106}, "Hirshfeld_charge_e": -0.01, "Hirshfeld_spin": 0.01}], "angles_degrees": {"C–Ni–C": [119, 120], "C–Ni–N": [60, 173]}, "zero_point_energy_eV": 0.802, "atoms_Å": "Ni 0.000 0.000 0.000; C -1.122 -1.353 0.178; O -1.866 -2.234 0.305; C 1.189 0.010 -1.309; O 1.968 0.017 -2.168; C -0.082 1.343 1.145; O -0.145 2.219 1.903; N -3.055 0.191 2.736; N -2.320 -0.314 3.364"}}], "notes_on_the_results": {"doubts": ["ωB97M-V lies 0.46 eV outside the other functionals' range for e⁻ + Ni(CO)3(N2) → Ni(CO)2(N2)⁺ + CO + 2 e⁻ (and over 0.3 eV for the adiabatic ionisation energy and 1 more threshold), so the main value is unsure. In smaller compounds of transition metals where it did so, CCSD(T) usually lay towards the others.", "The double hybrid lies 1.62 eV outside the other functionals' range for e⁻ + Ni(CO)3(N2) → Ni(CO)2(N2)⁻ + CO (and over 0.6 eV for the adiabatic ionisation energy, the vertical ionisation energy and 3 more thresholds). Either side may be wrong, as where one determinant describes a species badly.", "In the reference determinant of B2GP-PLYP-D3(BJ), Ni(CO)3(N2)⁻ is a mixture of spins (⟨S²⟩ is 0.99, against 0.75 for a pure doublet), which makes B2GP-PLYP-D3(BJ) less sure.", "In the reference determinant of B2GP-PLYP-D3(BJ), Ni(CO)2(N2)⁻ is a mixture of spins (⟨S²⟩ is 1.28, against 0.75 for a pure doublet), which makes B2GP-PLYP-D3(BJ) less sure.", "In the reference determinant of B2GP-PLYP-D3(BJ), Ni(CO)3⁻ is a mixture of spins (⟨S²⟩ is 0.99, against 0.75 for a pure doublet), which makes B2GP-PLYP-D3(BJ) less sure.", "In B2GP-PLYP-D3(BJ), Ni(CO)3(N2)⁺ at the neutral's structure slid away from the electronic state that it started in."]}, "run_times": ["ωB97X-D3(BJ) relaxations of a neutral species, with its vibrations, and its single points in four functionals and with spin–orbit coupling, and its ions at that structure, its Hartree–Fock orbitals and its dipole in small fields, in PySCF, 3 runs (7 to 9 atoms): 522 to 1,496 s each on 8 vCPUs (AMD EPYC).", "search over the ions' shapes, conformers and spins, with the learned potential OrbMol-v2, 3 runs (7 to 9 atoms): 24 to 45 s each on 4 vCPUs (AMD EPYC).", "ωB97X-D3(BJ) relaxations of a cation, with its vibrations, and its single points in four functionals and with spin–orbit coupling, in PySCF, 3 runs (7 to 9 atoms): 882 to 1,348 s each on 8 vCPUs (AMD EPYC).", "ωB97X-D3(BJ) relaxations of an anion, with its vibrations, and its single points in four functionals and with spin–orbit coupling, in PySCF, 3 runs (7 to 9 atoms): 696 to 1,612 s each on 8 vCPUs (AMD EPYC, Intel Xeon).", "ωB97X-D3(BJ) relaxations of a neutral species, with its vibrations, and its single points in four functionals and with spin–orbit coupling, and its ions at that structure, its Hartree–Fock orbitals and its dipole in small fields, in PySCF, 2 runs (2 atoms): 21 to 27 s each on 4 vCPUs (AMD EPYC).", "ωB97X-D3(BJ) relaxations of a cation, with its vibrations, and its single points in four functionals and with spin–orbit coupling, in PySCF, 2 runs (2 atoms): 26 to 27 s each on 4 vCPUs (AMD EPYC).", "ωB97X-D3(BJ) relaxations of an anion, in PySCF, 2 runs (2 atoms): 14 s each on 4 vCPUs (AMD EPYC)."]}